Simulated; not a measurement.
{"material": "amorphous Ga₀.₉Mg₀.₁O₁.₄₅ on 4H-SiC", "family": "amorphous insulators on GaN and silicon carbide", "design": {"channel": "4H-SiC", "host": "Ga", "guest": "Mg", "share": 0.1, "nitrogen": 0}, "what": "one periodic stack of amorphous Ga₀.₉Mg₀.₁O₁.₄₅ and 4H-SiC(0001), with two interfaces", "formula": "Ga42Mg5C120H24O80Si120", "method": "Quenched from the melt with the learned potential PET-MAD, and partly relaxed in r²SCAN with the channel's inner planes held. The barriers use this stack's line-up, HSE06 edges for the channel, and dielectric-dependent PBE0 edges for the vibrating glass. The channel is two mirrored halves, whose backs are capped with hydrogen and face each other across a gap.", "check_against_measurements": {"summary": "Barriers for holes were compared with 18 photoemission values from three groups, mostly of simple oxides on GaN. A change of insulator within one group's values was 0.63 eV off, against 1.03 eV for predicting no change, but among the metal oxides alone it was hardly better than predicting no change. Barriers for electrons failed the same check (1.6 eV off, no better than no change), and oxynitrides, the interface's own dipole and the other properties are unchecked.", "properties": {"barrier for holes": {"bar": "missed, with an error in a change of 0.63 eV, where 0.5 was allowed and predicting no change gives 1.03", "least_change_taken_as_resolved": "0.65 eV"}}, "failed": {"barrier for electrons": "an error in a change of 1.63 eV, against a bar of 0.50 and 1.60 for predicting no change"}}, "known_limit": "Against 12 measured cases on GaN and SiC, ten of this method's conduction edges were within about 0.8 eV, as often high as low. MgO's was about 3 eV too low, and that of an oxide of Al and Ti 1.5 eV too high. So a change in the barrier for electrons between insulators was no better than predicting none.", "caveats": ["By our own rule, a cell is partly crystallised if its cations' strongest Bragg peak is over half a perfect crystal's. Glassy ones have 0.15 to 0.4 of it, and some lie between.", "The hybrid's gaps of these glasses can miss those of real films by about 2 eV either way. Silica's is 9.9 eV against a measured 8.9 (Afanas'ev and Stesmans, 2000), and MgO's barriers on GaN are 2.3 eV for holes and 0.1 for electrons, against a measured 1.2 and 2.8 (Supardan and colleagues, 2019)."], "quench_ps": 14.7, "partly_crystallised": false, "strongest_bragg_peak_of_the_cations": 0.299, "barriers_ev": {"electrons": -0.691, "holes": 2.377}, "r2scan_gap_at_one_k_point_ev": 1.839, "largest_force_left_ev_angstrom": 0.115, "structure_from_learned_potential": {"lattice_angstrom": [[9.228, 5.328, 0.0], [-9.228, 5.328, 0.0], [0.0, 0.0, 45.08]], "sites_fractional": [["Si", 0.0039, 0.5025, 0.6077], ["Si", 0.1683, 0.838, 0.608], ["Si", 0.0025, 0.0032, 0.6079], ["Si", 0.1699, 0.3365, 0.6078], ["Si", 0.3346, 0.6681, 0.6077], ["Si", 0.3343, 0.1679, 0.6083], ["Si", 0.5029, 0.4989, 0.6087], ["Si", 0.667, 0.8327, 0.6075], ["Si", 0.5004, 0.9998, 0.6079], ["Si", 0.6707, 0.3346, 0.608], ["Si", 0.8352, 0.6657, 0.6082], ["Si", 0.8373, 0.1702, 0.6077], ["C", 0.1686, 0.6698, 0.5943], ["C", 0.3346, 0.0022, 0.5942], ["C", 0.1689, 0.1697, 0.5938], ["C", 0.337, 0.5019, 0.5946], ["C", 0.5001, 0.8332, 0.5934], ["C", 0.5026, 0.3331, 0.5944], ["C", 0.6688, 0.6654, 0.5945], ["C", 0.835, 0.002, 0.5944], ["C", 0.6688, 0.1675, 0.5945], ["C", 0.8367, 0.5009, 0.5938], ["C", 0.9998, 0.8344, 0.5943], ["C", 0.0037, 0.3366, 0.5937], ["Si", 0.1669, 0.6674, 0.5522], ["Si", 0.3334, 0.0004, 0.5522], ["Si", 0.167, 0.1673, 0.5521], ["Si", 0.3342, 0.5003, 0.5523], ["Si", 0.4997, 0.8331, 0.5519], ["Si", 0.5003, 0.3331, 0.5524], ["Si", 0.6669, 0.6661, 0.5524], ["Si", 0.8336, 0.0005, 0.5523], ["Si", 0.6669, 0.1668, 0.5523], ["Si", 0.8339, 0.5002, 0.5521], ["Si", 0.9996, 0.8334, 0.5523], ["Si", 0.0006, 0.3339, 0.552], ["C", 0.1667, 0.5, 0.5382], ["C", 0.3333, 0.8333, 0.5382], ["C", 0.1667, 1.0, 0.5382], ["C", 0.3333, 0.3333, 0.5382], ["C", 0.5, 0.6667, 0.5382], ["C", 0.5, 0.1667, 0.5382], ["C", 0.6667, 0.5, 0.5382], ["C", 0.8333, 0.8333, 0.5382], ["C", 0.6667, 1.0, 0.5382], ["C", 0.8333, 0.3333, 0.5382], ["C", 0.0, 0.6667, 0.5382], ["C", 0.0, 0.1667, 0.5382], ["Si", 0.1667, 0.5, 0.4962], ["Si", 0.3333, 0.8333, 0.4962], ["Si", 0.1667, 1.0, 0.4962], ["Si", 0.3333, 0.3333, 0.4962], ["Si", 0.5, 0.6667, 0.4962], ["Si", 0.5, 0.1667, 0.4962], ["Si", 0.6667, 0.5, 0.4962], ["Si", 0.8333, 0.8333, 0.4962], ["Si", 0.6667, 1.0, 0.4962], ["Si", 0.8333, 0.3333, 0.4962], ["Si", 0.0, 0.6667, 0.4962], ["Si", 0.0, 0.1667, 0.4962], ["C", 0.1667, 0.6667, 0.4822], ["C", 0.3333, 0.0, 0.4822], ["C", 0.1667, 0.1667, 0.4822], ["C", 0.3333, 0.5, 0.4822], ["C", 0.5, 0.8333, 0.4822], ["C", 0.5, 0.3333, 0.4822], ["C", 0.6667, 0.6667, 0.4822], ["C", 0.8333, 0.0, 0.4822], ["C", 0.6667, 0.1667, 0.4822], ["C", 0.8333, 0.5, 0.4822], ["C", 0.0, 0.8333, 0.4822], ["C", 0.0, 0.3333, 0.4822], ["Si", 0.1667, 0.6667, 0.4403], ["Si", 0.3333, 0.0, 0.4403], ["Si", 0.1667, 0.1667, 0.4403], ["Si", 0.3333, 0.5, 0.4403], ["Si", 0.5, 0.8333, 0.4403], ["Si", 0.5, 0.3333, 0.4403], ["Si", 0.6667, 0.6667, 0.4403], ["Si", 0.8333, 0.0, 0.4403], ["Si", 0.6667, 0.1667, 0.4403], ["Si", 0.8333, 0.5, 0.4403], ["Si", 0.0, 0.8333, 0.4403], ["Si", 0.0, 0.3333, 0.4403], ["C", 1.0, 0.5, 0.4265], ["C", 0.1667, 0.8333, 0.4265], ["C", 0.0, 0.0, 0.4265], ["C", 0.1667, 0.3333, 0.4265], ["C", 0.3333, 0.6667, 0.4265], ["C", 0.3333, 0.1667, 0.4265], ["C", 0.5, 0.5, 0.4265], ["C", 0.6667, 0.8333, 0.4265], ["C", 0.5, 1.0, 0.4265], ["C", 0.6667, 0.3333, 0.4265], ["C", 0.8333, 0.6667, 0.4265], ["C", 0.8333, 0.1667, 0.4265], ["Si", 1.0, 0.5, 0.3845], ["Si", 0.1667, 0.8333, 0.3845], ["Si", 0.0, 0.0, 0.3845], ["Si", 0.1667, 0.3333, 0.3845], ["Si", 0.3333, 0.6667, 0.3845], ["Si", 0.3333, 0.1667, 0.3845], ["Si", 0.5, 0.5, 0.3845], ["Si", 0.6667, 0.8333, 0.3845], ["Si", 0.5, 1.0, 0.3845], ["Si", 0.6667, 0.3333, 0.3845], ["Si", 0.8333, 0.6667, 0.3845], ["Si", 0.8333, 0.1667, 0.3845], ["C", 0.1667, 0.6667, 0.3705], ["C", 0.3333, 0.0, 0.3705], ["C", 0.1667, 0.1667, 0.3705], ["C", 0.3333, 0.5, 0.3705], ["C", 0.5, 0.8333, 0.3705], ["C", 0.5, 0.3333, 0.3705], ["C", 0.6667, 0.6667, 0.3705], ["C", 0.8333, 0.0, 0.3705], ["C", 0.6667, 0.1667, 0.3705], ["C", 0.8333, 0.5, 0.3705], ["C", 0.0, 0.8333, 0.3705], ["C", 0.0, 0.3333, 0.3705], ["H", 0.1667, 0.6667, 0.3468], ["H", 0.3333, 0.0, 0.3468], ["H", 0.1667, 0.1667, 0.3468], ["H", 0.3333, 0.5, 0.3468], ["H", 0.5, 0.8333, 0.3468], ["H", 0.5, 0.3333, 0.3468], ["H", 0.6667, 0.6667, 0.3468], ["H", 0.8333, 0.0, 0.3468], ["H", 0.6667, 0.1667, 0.3468], ["H", 0.8333, 0.5, 0.3468], ["H", 0.0, 0.8333, 0.3468], ["H", 0.0, 0.3333, 0.3468], ["Si", 0.9985, 0.5054, 0.9998], ["Si", 0.1633, 0.8333, 0.999], ["Si", 0.9967, 0.0019, 1.0], ["Si", 0.1636, 0.3346, 1.0], ["Si", 0.3318, 0.6675, 0.9987], ["Si", 0.3289, 0.1658, 0.0005], ["Si", 0.4933, 0.4983, 0.0004], ["Si", 0.6626, 0.8358, 1.0], ["Si", 0.4975, 0.0039, 0.0001], ["Si", 0.6667, 0.3394, 0.9993], ["Si", 0.8257, 0.6709, 0.9981], ["Si", 0.8315, 0.1708, 0.0004], ["C", 0.1669, 0.6692, 0.0134], ["C", 0.3301, 0.0007, 0.0139], ["C", 0.1643, 0.168, 0.014], ["C", 0.3294, 0.5006, 0.0139], ["C", 0.4974, 0.8362, 0.0134], ["C", 0.4972, 0.3329, 0.0135], ["C", 0.6604, 0.6676, 0.0137], ["C", 0.8297, 0.0015, 0.014], ["C", 0.6646, 0.1707, 0.0135], ["C", 0.8309, 0.5056, 0.0134], ["C", 0.996, 0.8335, 0.0129], ["C", 0.9986, 0.3364, 0.0138], ["Si", 0.1669, 0.6672, 0.0554], ["Si", 0.3327, 1.0, 0.0558], ["Si", 0.1663, 0.1668, 0.0559], ["Si", 0.3325, 0.5002, 0.0557], ["Si", 0.4995, 0.8337, 0.0556], ["Si", 0.4997, 0.3332, 0.0557], ["Si", 0.6658, 0.6669, 0.0556], ["Si", 0.8326, 0.0, 0.0558], ["Si", 0.6664, 0.1676, 0.0556], ["Si", 0.833, 0.5015, 0.0554], ["Si", 0.999, 0.8327, 0.0552], ["Si", 1.0, 0.334, 0.0557], ["C", 0.1667, 0.5, 0.0697], ["C", 0.3333, 0.8333, 0.0697], ["C", 0.1667, 1.0, 0.0697], ["C", 0.3333, 0.3333, 0.0697], ["C", 0.5, 0.6667, 0.0697], ["C", 0.5, 0.1667, 0.0697], ["C", 0.6667, 0.5, 0.0697], ["C", 0.8333, 0.8333, 0.0697], ["C", 0.6667, 1.0, 0.0697], ["C", 0.8333, 0.3333, 0.0697], ["C", 0.0, 0.6667, 0.0697], ["C", 0.0, 0.1667, 0.0697], ["Si", 0.1667, 0.5, 0.1117], ["Si", 0.3333, 0.8333, 0.1117], ["Si", 0.1667, 1.0, 0.1117], ["Si", 0.3333, 0.3333, 0.1117], ["Si", 0.5, 0.6667, 0.1117], ["Si", 0.5, 0.1667, 0.1117], ["Si", 0.6667, 0.5, 0.1117], ["Si", 0.8333, 0.8333, 0.1117], ["Si", 0.6667, 1.0, 0.1117], ["Si", 0.8333, 0.3333, 0.1117], ["Si", 0.0, 0.6667, 0.1117], ["Si", 0.0, 0.1667, 0.1117], ["C", 0.1667, 0.6667, 0.1257], ["C", 0.3333, 0.0, 0.1257], ["C", 0.1667, 0.1667, 0.1257], ["C", 0.3333, 0.5, 0.1257], ["C", 0.5, 0.8333, 0.1257], ["C", 0.5, 0.3333, 0.1257], ["C", 0.6667, 0.6667, 0.1257], ["C", 0.8333, 0.0, 0.1257], ["C", 0.6667, 0.1667, 0.1257], ["C", 0.8333, 0.5, 0.1257], ["C", 0.0, 0.8333, 0.1257], ["C", 0.0, 0.3333, 0.1257], ["Si", 0.1667, 0.6667, 0.1676], ["Si", 0.3333, 0.0, 0.1676], ["Si", 0.1667, 0.1667, 0.1676], ["Si", 0.3333, 0.5, 0.1676], ["Si", 0.5, 0.8333, 0.1676], ["Si", 0.5, 0.3333, 0.1676], ["Si", 0.6667, 0.6667, 0.1676], ["Si", 0.8333, 0.0, 0.1676], ["Si", 0.6667, 0.1667, 0.1676], ["Si", 0.8333, 0.5, 0.1676], ["Si", 0.0, 0.8333, 0.1676], ["Si", 0.0, 0.3333, 0.1676], ["C", 1.0, 0.5, 0.1814], ["C", 0.1667, 0.8333, 0.1814], ["C", 0.0, 0.0, 0.1814], ["C", 0.1667, 0.3333, 0.1814], ["C", 0.3333, 0.6667, 0.1814], ["C", 0.3333, 0.1667, 0.1814], ["C", 0.5, 0.5, 0.1814], ["C", 0.6667, 0.8333, 0.1814], ["C", 0.5, 1.0, 0.1814], ["C", 0.6667, 0.3333, 0.1814], ["C", 0.8333, 0.6667, 0.1814], ["C", 0.8333, 0.1667, 0.1814], ["Si", 1.0, 0.5, 0.2234], ["Si", 0.1667, 0.8333, 0.2234], ["Si", 0.0, 0.0, 0.2234], ["Si", 0.1667, 0.3333, 0.2234], ["Si", 0.3333, 0.6667, 0.2234], ["Si", 0.3333, 0.1667, 0.2234], ["Si", 0.5, 0.5, 0.2234], ["Si", 0.6667, 0.8333, 0.2234], ["Si", 0.5, 1.0, 0.2234], ["Si", 0.6667, 0.3333, 0.2234], ["Si", 0.8333, 0.6667, 0.2234], ["Si", 0.8333, 0.1667, 0.2234], ["C", 0.1667, 0.6667, 0.2374], ["C", 0.3333, 0.0, 0.2374], ["C", 0.1667, 0.1667, 0.2374], ["C", 0.3333, 0.5, 0.2374], ["C", 0.5, 0.8333, 0.2374], ["C", 0.5, 0.3333, 0.2374], ["C", 0.6667, 0.6667, 0.2374], ["C", 0.8333, 0.0, 0.2374], ["C", 0.6667, 0.1667, 0.2374], ["C", 0.8333, 0.5, 0.2374], ["C", 0.0, 0.8333, 0.2374], ["C", 0.0, 0.3333, 0.2374], ["H", 0.1667, 0.6667, 0.2611], ["H", 0.3333, 0.0, 0.2611], ["H", 0.1667, 0.1667, 0.2611], ["H", 0.3333, 0.5, 0.2611], ["H", 0.5, 0.8333, 0.2611], ["H", 0.5, 0.3333, 0.2611], ["H", 0.6667, 0.6667, 0.2611], ["H", 0.8333, 0.0, 0.2611], ["H", 0.6667, 0.1667, 0.2611], ["H", 0.8333, 0.5, 0.2611], ["H", 0.0, 0.8333, 0.2611], ["H", 0.0, 0.3333, 0.2611], ["Ga", 0.6237, 0.4992, 0.9378], ["Ga", 0.8001, 0.2456, 0.8851], ["O", 0.8338, 0.8775, 0.7379], ["O", 0.8357, 0.6506, 0.6452], ["O", 0.9869, 0.6359, 0.867], ["O", 0.5954, 0.9856, 0.7489], ["O", 0.7721, 0.5573, 0.7541], ["O", 0.316, 0.3256, 0.8056], ["O", 0.2909, 0.7387, 0.8598], ["O", 0.7757, 0.5093, 0.9147], ["Ga", 0.8666, 0.6685, 0.8883], ["Ga", 0.1946, 0.8259, 0.7189], ["O", 0.9071, 0.8601, 0.8456], ["Ga", 0.8507, 0.4211, 0.9391], ["O", 0.3231, 0.0598, 0.7825], ["O", 0.864, 0.1473, 0.7449], ["Ga", 0.3243, 0.9896, 0.9453], ["O", 0.3415, 0.6664, 0.9626], ["O", 0.5044, 0.483, 0.6452], ["O", 0.1262, 0.1992, 0.9133], ["O", 0.5921, 0.2474, 0.8031], ["Ga", 0.0667, 0.9966, 0.8267], ["O", 0.6337, 0.1807, 0.9068], ["O", 0.5104, 0.0269, 0.8506], ["O", 0.4484, 0.8322, 0.803], ["O", 0.6794, 0.656, 0.6952], ["O", 0.2472, 0.5393, 0.7944], ["Ga", 0.0704, 0.5189, 0.785], ["O", 0.6517, 0.2861, 0.7429], ["O", 0.6545, 0.8247, 0.643], ["O", 0.285, 0.7927, 0.7509], ["Ga", 0.0298, 0.3122, 0.7325], ["O", 0.0127, 0.337, 0.6909], ["O", 0.1771, 0.3097, 0.7519], ["O", 0.0644, 0.8196, 0.7512], ["O", 0.9998, 0.5143, 0.9642], ["O", 0.5724, 0.6354, 0.915], ["Ga", 0.5155, 0.1828, 0.7083], ["O", 0.3355, 0.4996, 0.6917], ["O", 0.1577, 0.8436, 0.6443], ["Mg", 0.6586, 0.0396, 0.935], ["Ga", 0.5413, 0.6077, 0.8749], ["O", 0.9095, 0.8389, 0.9052], ["O", 0.6729, 0.1616, 0.6942], ["O", 0.3221, 0.0155, 0.7023], ["O", 0.4568, 0.2557, 0.854], ["Ga", 0.4817, 0.2039, 0.8941], ["O", 0.7931, 0.8114, 0.7905], ["O", 0.3622, 0.4924, 0.8588], ["Ga", 0.4083, 0.8988, 0.8822], ["O", 0.3263, 0.1669, 0.6447], ["O", 0.4558, 0.3374, 0.9155], ["O", 0.4963, 0.989, 0.6438], ["Ga", 0.2835, 0.2797, 0.9378], ["O", 0.0061, 0.472, 0.7442], ["Mg", 0.3646, 0.6522, 0.8298], ["Mg", 0.6142, 0.9361, 0.8298], ["O", 0.4792, 0.4832, 0.9641], ["Ga", 0.8468, 0.8457, 0.6977], ["Ga", 0.2998, 0.309, 0.846], ["Ga", 0.1345, 0.7458, 0.8442], ["O", 0.9892, 0.0072, 0.9641], ["O", 0.0552, 0.0552, 0.7876], ["Ga", 0.2054, 0.8572, 0.7807], ["O", 0.5053, 0.8626, 0.9113], ["O", 0.0948, 0.6882, 0.8033], ["O", 0.3209, 0.1546, 0.963], ["Ga", 0.855, 0.237, 0.8273], ["Mg", 0.9658, 0.04, 0.884], ["O", 0.1726, 0.3452, 0.6446], ["Ga", 0.6552, 0.397, 0.838], ["Ga", 0.4211, 0.0915, 0.8225], ["O", 0.7779, 0.3347, 0.8514], ["O", 0.8547, 0.1397, 0.8609], ["Mg", 0.7055, 0.1718, 0.7722], ["O", 0.4644, 0.6421, 0.7502], ["O", 0.8569, 0.1907, 0.6442], ["Ga", 0.1841, 0.5234, 0.6733], ["Ga", 0.6023, 0.3951, 0.7745], ["O", 0.6756, 0.3586, 0.9626], ["O", 0.4939, 0.0106, 0.9633], ["Ga", 0.7058, 0.0219, 0.7148], ["Ga", 0.74, 0.716, 0.8271], ["Ga", 0.6656, 0.4978, 0.6704], ["O", 0.661, 0.8414, 0.9623], ["O", 0.6924, 0.5743, 0.8632], ["Ga", 0.4587, 0.8094, 0.7635], ["O", 0.1481, 0.6699, 0.6921], ["O", 0.1701, 0.174, 0.6883], ["Ga", 0.87, 0.7527, 0.7601], ["O", 0.8286, 0.1782, 0.9642], ["O", 0.7684, 0.067, 0.8023], ["Ga", 0.0054, 0.1656, 0.6687], ["O", 0.3336, 0.6712, 0.6448], ["O", 0.5374, 0.8285, 0.6995], ["O", 0.1617, 0.3245, 0.9633], ["O", 0.2116, 0.9409, 0.8309], ["Ga", 0.3392, 0.464, 0.771], ["O", 0.3389, 0.01, 0.9043], ["O", 0.8325, 0.4842, 0.6906], ["O", 0.5911, 0.748, 0.8442], ["Ga", 0.817, 0.3115, 0.6696], ["Ga", 0.183, 0.0151, 0.6708], ["Ga", 0.2497, 0.1903, 0.7745], ["Ga", 0.9832, 0.2061, 0.9366], ["Ga", 0.8431, 0.8707, 0.94], ["O", 0.012, 0.5095, 0.645], ["Ga", 0.0068, 0.6761, 0.6672], ["O", 0.8323, 0.0302, 0.9187], ["O", 0.0188, 0.8382, 0.6908], ["O", 0.9065, 0.3535, 0.7956], ["Ga", 0.507, 0.8396, 0.6603], ["Ga", 0.5066, 0.6433, 0.7098], ["O", 0.5071, 0.3392, 0.6917], ["Ga", 0.3416, 0.3352, 0.6728], ["O", 0.9303, 0.3356, 0.9153], ["O", 0.6614, 0.5226, 0.8088], ["O", 0.8423, 0.0135, 0.689], ["O", 0.1307, 0.145, 0.8533], ["Ga", 0.8649, 0.0067, 0.7736], ["O", 0.8, 0.6799, 0.9619], ["O", 0.0133, 0.0158, 0.6441], ["O", 0.6871, 0.3453, 0.6445], ["Ga", 0.491, 0.723, 0.9375], ["O", 0.1717, 0.842, 0.9629], ["O", 0.4314, 0.3553, 0.7566], ["Ga", 0.8304, 0.4541, 0.7314]]}, "structure_after_r2scan": {"lattice_angstrom": [[9.228, 5.328, 0.0], [-9.228, 5.328, 0.0], [0.0, 0.0, 45.08]], "sites_fractional": [["Si", 0.0035, 0.5001, 0.6075], ["Si", 0.1683, 0.8359, 0.6079], ["Si", 0.0021, 0.0007, 0.6079], ["Si", 0.1693, 0.3343, 0.6077], ["Si", 0.3343, 0.6658, 0.6077], ["Si", 0.3341, 0.1658, 0.6082], ["Si", 0.5026, 0.4966, 0.6089], ["Si", 0.6671, 0.8309, 0.6077], ["Si", 0.5002, 0.9976, 0.6082], ["Si", 0.6702, 0.3323, 0.608], ["Si", 0.8351, 0.6636, 0.6083], ["Si", 0.8368, 0.1677, 0.6077], ["C", 0.1684, 0.6679, 0.5944], ["C", 0.3348, 0.0004, 0.5943], ["C", 0.1686, 0.1676, 0.5939], ["C", 0.3367, 0.4999, 0.5947], ["C", 0.5002, 0.8315, 0.5936], ["C", 0.5023, 0.3314, 0.5945], ["C", 0.6687, 0.6639, 0.5948], ["C", 0.8347, 0.9998, 0.5945], ["C", 0.6683, 0.1653, 0.5947], ["C", 0.8362, 0.499, 0.5939], ["C", 0.9998, 0.8324, 0.5944], ["C", 0.003, 0.3343, 0.5938], ["Si", 0.1669, 0.6671, 0.5522], ["Si", 0.3335, 0.0001, 0.5523], ["Si", 0.167, 0.167, 0.5521], ["Si", 0.3343, 0.5, 0.5523], ["Si", 0.4997, 0.8328, 0.552], ["Si", 0.5003, 0.3328, 0.5523], ["Si", 0.6669, 0.6658, 0.5525], ["Si", 0.8335, 0.0001, 0.5523], ["Si", 0.6668, 0.1663, 0.5523], ["Si", 0.8339, 0.4998, 0.5521], ["Si", 0.9995, 0.833, 0.5523], ["Si", 0.0005, 0.3335, 0.5519], ["C", 0.1667, 0.5, 0.5382], ["C", 0.3333, 0.8333, 0.5382], ["C", 0.1667, 1.0, 0.5382], ["C", 0.3333, 0.3333, 0.5382], ["C", 0.5, 0.6667, 0.5382], ["C", 0.5, 0.1667, 0.5382], ["C", 0.6667, 0.5, 0.5382], ["C", 0.8333, 0.8333, 0.5382], ["C", 0.6667, 1.0, 0.5382], ["C", 0.8333, 0.3333, 0.5382], ["C", 0.0, 0.6667, 0.5382], ["C", 0.0, 0.1667, 0.5382], ["Si", 0.1667, 0.5, 0.4962], ["Si", 0.3333, 0.8333, 0.4962], ["Si", 0.1667, 1.0, 0.4962], ["Si", 0.3333, 0.3333, 0.4962], ["Si", 0.5, 0.6667, 0.4962], ["Si", 0.5, 0.1667, 0.4962], ["Si", 0.6667, 0.5, 0.4962], ["Si", 0.8333, 0.8333, 0.4962], ["Si", 0.6667, 1.0, 0.4962], ["Si", 0.8333, 0.3333, 0.4962], ["Si", 0.0, 0.6667, 0.4962], ["Si", 0.0, 0.1667, 0.4962], ["C", 0.1667, 0.6667, 0.4822], ["C", 0.3333, 0.0, 0.4822], ["C", 0.1667, 0.1667, 0.4822], ["C", 0.3333, 0.5, 0.4822], ["C", 0.5, 0.8333, 0.4822], ["C", 0.5, 0.3333, 0.4822], ["C", 0.6667, 0.6667, 0.4822], ["C", 0.8333, 0.0, 0.4822], ["C", 0.6667, 0.1667, 0.4822], ["C", 0.8333, 0.5, 0.4822], ["C", 0.0, 0.8333, 0.4822], ["C", 0.0, 0.3333, 0.4822], ["Si", 0.1667, 0.6667, 0.4403], ["Si", 0.3333, 0.0, 0.4403], ["Si", 0.1667, 0.1667, 0.4403], ["Si", 0.3333, 0.5, 0.4403], ["Si", 0.5, 0.8333, 0.4403], ["Si", 0.5, 0.3333, 0.4403], ["Si", 0.6667, 0.6667, 0.4403], ["Si", 0.8333, 0.0, 0.4403], ["Si", 0.6667, 0.1667, 0.4403], ["Si", 0.8333, 0.5, 0.4403], ["Si", 0.0, 0.8333, 0.4403], ["Si", 0.0, 0.3333, 0.4403], ["C", 1.0, 0.5, 0.4265], ["C", 0.1667, 0.8333, 0.4265], ["C", 0.0, 0.0, 0.4265], ["C", 0.1667, 0.3333, 0.4265], ["C", 0.3333, 0.6667, 0.4265], ["C", 0.3333, 0.1667, 0.4265], ["C", 0.5, 0.5, 0.4265], ["C", 0.6667, 0.8333, 0.4265], ["C", 0.5, 1.0, 0.4265], ["C", 0.6667, 0.3333, 0.4265], ["C", 0.8333, 0.6667, 0.4265], ["C", 0.8333, 0.1667, 0.4265], ["Si", 1.0, 0.5, 0.3845], ["Si", 0.1667, 0.8333, 0.3845], ["Si", 0.0, 0.0, 0.3845], ["Si", 0.1667, 0.3333, 0.3845], ["Si", 0.3333, 0.6667, 0.3845], ["Si", 0.3333, 0.1667, 0.3845], ["Si", 0.5, 0.5, 0.3845], ["Si", 0.6667, 0.8333, 0.3845], ["Si", 0.5, 1.0, 0.3845], ["Si", 0.6667, 0.3333, 0.3845], ["Si", 0.8333, 0.6667, 0.3845], ["Si", 0.8333, 0.1667, 0.3845], ["C", 0.1667, 0.6667, 0.3705], ["C", 0.3333, 0.0, 0.3705], ["C", 0.1667, 0.1667, 0.3705], ["C", 0.3333, 0.5, 0.3705], ["C", 0.5, 0.8333, 0.3705], ["C", 0.5, 0.3333, 0.3705], ["C", 0.6667, 0.6667, 0.3705], ["C", 0.8333, 0.0, 0.3705], ["C", 0.6667, 0.1667, 0.3705], ["C", 0.8333, 0.5, 0.3705], ["C", 0.0, 0.8333, 0.3705], ["C", 0.0, 0.3333, 0.3705], ["H", 0.1667, 0.6667, 0.3468], ["H", 0.3333, 0.0, 0.3468], ["H", 0.1667, 0.1667, 0.3468], ["H", 0.3333, 0.5, 0.3468], ["H", 0.5, 0.8333, 0.3468], ["H", 0.5, 0.3333, 0.3468], ["H", 0.6667, 0.6667, 0.3468], ["H", 0.8333, 0.0, 0.3468], ["H", 0.6667, 0.1667, 0.3468], ["H", 0.8333, 0.5, 0.3468], ["H", 0.0, 0.8333, 0.3468], ["H", 0.0, 0.3333, 0.3468], ["Si", 0.9995, 0.5038, 0.0001], ["Si", 0.164, 0.8315, 0.9992], ["Si", 0.9976, 0.0001, 0.0], ["Si", 0.164, 0.3329, 0.0005], ["Si", 0.3329, 0.6659, 0.9988], ["Si", 0.3297, 0.1638, 0.0006], ["Si", 0.4933, 0.4959, 0.0003], ["Si", 0.6636, 0.8343, 0.0], ["Si", 0.4986, 0.0021, 0.0002], ["Si", 0.6677, 0.3377, 0.9995], ["Si", 0.8266, 0.669, 0.9983], ["Si", 0.8323, 0.1693, 0.0006], ["C", 0.1678, 0.6678, 0.0134], ["C", 0.331, 0.999, 0.014], ["C", 0.1649, 0.1662, 0.014], ["C", 0.3302, 0.4991, 0.0139], ["C", 0.4984, 0.8347, 0.0134], ["C", 0.4979, 0.3315, 0.0135], ["C", 0.6605, 0.6657, 0.0135], ["C", 0.8307, 0.0002, 0.0139], ["C", 0.6652, 0.1691, 0.0135], ["C", 0.8316, 0.5041, 0.0136], ["C", 0.9967, 0.832, 0.0129], ["C", 0.9991, 0.335, 0.014], ["Si", 0.1672, 0.6669, 0.0554], ["Si", 0.3328, 0.9996, 0.0558], ["Si", 0.1663, 0.1663, 0.0558], ["Si", 0.3326, 0.4999, 0.0557], ["Si", 0.4997, 0.8334, 0.0555], ["Si", 0.4998, 0.3328, 0.0557], ["Si", 0.6655, 0.6664, 0.0556], ["Si", 0.8326, 0.9997, 0.0557], ["Si", 0.6664, 0.1673, 0.0556], ["Si", 0.833, 0.5012, 0.0554], ["Si", 0.9991, 0.8324, 0.0552], ["Si", 0.0001, 0.3337, 0.0558], ["C", 0.1667, 0.5, 0.0697], ["C", 0.3333, 0.8333, 0.0697], ["C", 0.1667, 1.0, 0.0697], ["C", 0.3333, 0.3333, 0.0697], ["C", 0.5, 0.6667, 0.0697], ["C", 0.5, 0.1667, 0.0697], ["C", 0.6667, 0.5, 0.0697], ["C", 0.8333, 0.8333, 0.0697], ["C", 0.6667, 1.0, 0.0697], ["C", 0.8333, 0.3333, 0.0697], ["C", 0.0, 0.6667, 0.0697], ["C", 0.0, 0.1667, 0.0697], ["Si", 0.1667, 0.5, 0.1117], ["Si", 0.3333, 0.8333, 0.1117], ["Si", 0.1667, 1.0, 0.1117], ["Si", 0.3333, 0.3333, 0.1117], ["Si", 0.5, 0.6667, 0.1117], ["Si", 0.5, 0.1667, 0.1117], ["Si", 0.6667, 0.5, 0.1117], ["Si", 0.8333, 0.8333, 0.1117], ["Si", 0.6667, 1.0, 0.1117], ["Si", 0.8333, 0.3333, 0.1117], ["Si", 0.0, 0.6667, 0.1117], ["Si", 0.0, 0.1667, 0.1117], ["C", 0.1667, 0.6667, 0.1257], ["C", 0.3333, 0.0, 0.1257], ["C", 0.1667, 0.1667, 0.1257], ["C", 0.3333, 0.5, 0.1257], ["C", 0.5, 0.8333, 0.1257], ["C", 0.5, 0.3333, 0.1257], ["C", 0.6667, 0.6667, 0.1257], ["C", 0.8333, 0.0, 0.1257], ["C", 0.6667, 0.1667, 0.1257], ["C", 0.8333, 0.5, 0.1257], ["C", 0.0, 0.8333, 0.1257], ["C", 0.0, 0.3333, 0.1257], ["Si", 0.1667, 0.6667, 0.1676], ["Si", 0.3333, 0.0, 0.1676], ["Si", 0.1667, 0.1667, 0.1676], ["Si", 0.3333, 0.5, 0.1676], ["Si", 0.5, 0.8333, 0.1676], ["Si", 0.5, 0.3333, 0.1676], ["Si", 0.6667, 0.6667, 0.1676], ["Si", 0.8333, 0.0, 0.1676], ["Si", 0.6667, 0.1667, 0.1676], ["Si", 0.8333, 0.5, 0.1676], ["Si", 0.0, 0.8333, 0.1676], ["Si", 0.0, 0.3333, 0.1676], ["C", 1.0, 0.5, 0.1814], ["C", 0.1667, 0.8333, 0.1814], ["C", 0.0, 0.0, 0.1814], ["C", 0.1667, 0.3333, 0.1814], ["C", 0.3333, 0.6667, 0.1814], ["C", 0.3333, 0.1667, 0.1814], ["C", 0.5, 0.5, 0.1814], ["C", 0.6667, 0.8333, 0.1814], ["C", 0.5, 1.0, 0.1814], ["C", 0.6667, 0.3333, 0.1814], ["C", 0.8333, 0.6667, 0.1814], ["C", 0.8333, 0.1667, 0.1814], ["Si", 1.0, 0.5, 0.2234], ["Si", 0.1667, 0.8333, 0.2234], ["Si", 0.0, 0.0, 0.2234], ["Si", 0.1667, 0.3333, 0.2234], ["Si", 0.3333, 0.6667, 0.2234], ["Si", 0.3333, 0.1667, 0.2234], ["Si", 0.5, 0.5, 0.2234], ["Si", 0.6667, 0.8333, 0.2234], ["Si", 0.5, 1.0, 0.2234], ["Si", 0.6667, 0.3333, 0.2234], ["Si", 0.8333, 0.6667, 0.2234], ["Si", 0.8333, 0.1667, 0.2234], ["C", 0.1667, 0.6667, 0.2374], ["C", 0.3333, 0.0, 0.2374], ["C", 0.1667, 0.1667, 0.2374], ["C", 0.3333, 0.5, 0.2374], ["C", 0.5, 0.8333, 0.2374], ["C", 0.5, 0.3333, 0.2374], ["C", 0.6667, 0.6667, 0.2374], ["C", 0.8333, 0.0, 0.2374], ["C", 0.6667, 0.1667, 0.2374], ["C", 0.8333, 0.5, 0.2374], ["C", 0.0, 0.8333, 0.2374], ["C", 0.0, 0.3333, 0.2374], ["H", 0.1667, 0.6667, 0.2611], ["H", 0.3333, 0.0, 0.2611], ["H", 0.1667, 0.1667, 0.2611], ["H", 0.3333, 0.5, 0.2611], ["H", 0.5, 0.8333, 0.2611], ["H", 0.5, 0.3333, 0.2611], ["H", 0.6667, 0.6667, 0.2611], ["H", 0.8333, 0.0, 0.2611], ["H", 0.6667, 0.1667, 0.2611], ["H", 0.8333, 0.5, 0.2611], ["H", 0.0, 0.8333, 0.2611], ["H", 0.0, 0.3333, 0.2611], ["Ga", 0.629, 0.4955, 0.9383], ["Ga", 0.811, 0.2438, 0.8856], ["O", 0.8399, 0.8694, 0.7377], ["O", 0.8364, 0.6465, 0.6454], ["O", 0.0004, 0.6268, 0.87], ["O", 0.6018, 0.9728, 0.7497], ["O", 0.7753, 0.5461, 0.7544], ["O", 0.3138, 0.3095, 0.8063], ["O", 0.2983, 0.7287, 0.8597], ["O", 0.7825, 0.5094, 0.9151], ["Ga", 0.8728, 0.6644, 0.8872], ["Ga", 0.1958, 0.8175, 0.7186], ["O", 0.9169, 0.8199, 0.8431], ["Ga", 0.8552, 0.4191, 0.9394], ["O", 0.3217, 0.0447, 0.7831], ["O", 0.8665, 0.1379, 0.7453], ["Ga", 0.3267, 0.986, 0.9457], ["O", 0.3447, 0.6642, 0.9627], ["O", 0.5041, 0.4786, 0.6455], ["O", 0.1361, 0.2036, 0.9139], ["O", 0.5932, 0.2311, 0.8031], ["Ga", 0.0697, 0.9781, 0.8275], ["O", 0.6413, 0.1754, 0.9066], ["O", 0.5176, 0.013, 0.8502], ["O", 0.4492, 0.8134, 0.8025], ["O", 0.6801, 0.6489, 0.6952], ["O", 0.248, 0.5232, 0.7944], ["Ga", 0.0725, 0.5059, 0.7852], ["O", 0.6543, 0.2752, 0.7431], ["O", 0.6547, 0.8226, 0.6433], ["O", 0.2899, 0.7856, 0.7502], ["Ga", 0.0317, 0.3016, 0.7325], ["O", 0.0123, 0.3289, 0.6912], ["O", 0.1769, 0.2957, 0.752], ["O", 0.0652, 0.8058, 0.751], ["O", 0.0021, 0.5133, 0.9646], ["O", 0.5761, 0.6292, 0.915], ["Ga", 0.5154, 0.1756, 0.7079], ["O", 0.3342, 0.4916, 0.6916], ["O", 0.1586, 0.8398, 0.6444], ["Mg", 0.6628, 0.0336, 0.9357], ["Ga", 0.5453, 0.5937, 0.8752], ["O", 0.9075, 0.8344, 0.9039], ["O", 0.6735, 0.1545, 0.6943], ["O", 0.3221, 0.0086, 0.7023], ["O", 0.4596, 0.241, 0.8543], ["Ga", 0.4876, 0.197, 0.8951], ["O", 0.7883, 0.7965, 0.7898], ["O", 0.3657, 0.4767, 0.8591], ["Ga", 0.414, 0.89, 0.8824], ["O", 0.3263, 0.1638, 0.6448], ["O", 0.4623, 0.332, 0.9156], ["O", 0.4954, 0.9853, 0.6442], ["Ga", 0.2929, 0.2837, 0.9388], ["O", 0.0081, 0.4613, 0.7445], ["Mg", 0.3663, 0.6352, 0.83], ["Mg", 0.6121, 0.9162, 0.8287], ["O", 0.4782, 0.4774, 0.9637], ["Ga", 0.8479, 0.8387, 0.6973], ["Ga", 0.3015, 0.2927, 0.8466], ["Ga", 0.1387, 0.7341, 0.845], ["O", 0.9913, 0.0036, 0.964], ["O", 0.0547, 0.0405, 0.7887], ["Ga", 0.2068, 0.8431, 0.7804], ["O", 0.5115, 0.8567, 0.9114], ["O", 0.1006, 0.6761, 0.8037], ["O", 0.3232, 0.1519, 0.9631], ["Ga", 0.8611, 0.2245, 0.8278], ["Mg", 0.9807, 0.0502, 0.8864], ["O", 0.1711, 0.3412, 0.6447], ["Ga", 0.6558, 0.3807, 0.8381], ["Ga", 0.4247, 0.0766, 0.8231], ["O", 0.7825, 0.3238, 0.8512], ["O", 0.877, 0.1445, 0.8622], ["Mg", 0.7121, 0.1618, 0.7727], ["O", 0.4632, 0.6281, 0.7494], ["O", 0.8558, 0.1853, 0.6444], ["Ga", 0.1832, 0.5147, 0.6725], ["Ga", 0.6035, 0.379, 0.7743], ["O", 0.6781, 0.3576, 0.9626], ["O", 0.4961, 0.008, 0.9633], ["Ga", 0.7062, 0.0144, 0.7148], ["Ga", 0.7392, 0.6949, 0.8259], ["Ga", 0.666, 0.4915, 0.6701], ["O", 0.6631, 0.839, 0.9622], ["O", 0.6939, 0.5572, 0.863], ["Ga", 0.4605, 0.7961, 0.763], ["O", 0.1479, 0.662, 0.6919], ["O", 0.1701, 0.1675, 0.6883], ["Ga", 0.8705, 0.7415, 0.7598], ["O", 0.8308, 0.1764, 0.9645], ["O", 0.7724, 0.0543, 0.8033], ["Ga", 0.0052, 0.1599, 0.6685], ["O", 0.3334, 0.6667, 0.645], ["O", 0.5364, 0.8209, 0.6994], ["O", 0.1628, 0.3222, 0.9638], ["O", 0.2201, 0.9302, 0.8324], ["Ga", 0.34, 0.4496, 0.7706], ["O", 0.3456, 0.0029, 0.9046], ["O", 0.8322, 0.4758, 0.6908], ["O", 0.5957, 0.7322, 0.8438], ["Ga", 0.8152, 0.3052, 0.6693], ["Ga", 0.1828, 0.0092, 0.6704], ["Ga", 0.2486, 0.1752, 0.7753], ["Ga", 0.9891, 0.2055, 0.9377], ["Ga", 0.8467, 0.866, 0.9399], ["O", 0.0115, 0.5046, 0.645], ["Ga", 0.0087, 0.671, 0.6668], ["O", 0.8398, 0.0304, 0.9194], ["O", 0.0199, 0.8315, 0.6909], ["O", 0.9105, 0.3401, 0.7959], ["Ga", 0.5056, 0.8349, 0.6602], ["Ga", 0.506, 0.6352, 0.709], ["O", 0.5077, 0.3331, 0.6919], ["Ga", 0.3422, 0.3285, 0.6725], ["O", 0.9373, 0.335, 0.916], ["O", 0.6598, 0.5036, 0.8085], ["O", 0.844, 0.0072, 0.6895], ["O", 0.1331, 0.1263, 0.8541], ["Ga", 0.8664, 0.9945, 0.7736], ["O", 0.8013, 0.6774, 0.9619], ["O", 0.0126, 0.011, 0.6442], ["O", 0.6856, 0.3405, 0.6447], ["Ga", 0.4941, 0.7164, 0.9378], ["O", 0.1726, 0.8399, 0.9631], ["O", 0.4311, 0.3395, 0.7574], ["Ga", 0.8333, 0.4443, 0.7313]]}, "definitions": "The barrier for holes is the channel's valence edge less the insulator's, and that for electrons is the insulator's conduction edge less the channel's. By our own rule, the glass's valence edge passes over one filled level for every 20 anions, which in oxides usually puts it 0.2 to 0.7 eV under the highest, and with nitrogen can put it further. Its conduction edge passes over up to as many empty levels that are spread over fewer than ten atoms.", "run_times": ["r²SCAN and HSE06 on the channel's crystal (8 atoms): 8 s on 16 vCPUs (Intel Xeon).", "melt, quench and vibrations of the glass with PET-MAD, 6 runs (125 atoms): 1,055 to 1,255 s each on 4 vCPUs (Intel Xeon).", "r²SCAN relaxation of the glass in the DFT code, 6 runs (125 atoms): 165 to 654 s each on 16 vCPUs (AMD EPYC, Intel Xeon).", "levels of the glass in the DFT code, once with HSE06 and twice with dielectric-dependent PBE0, 6 runs (125 atoms): 412 to 789 s each on 16 vCPUs (AMD EPYC, Intel Xeon).", "melt and quench of the insulator on the channel with PET-MAD, 10 runs (295 atoms): 1,247 to 1,895 s each on 16 vCPUs (AMD EPYC, Intel Xeon).", "r²SCAN relaxation of the stack in the DFT code, 10 runs (391 atoms): 173 to 507 s each on 16 vCPUs (AMD EPYC, Intel Xeon)."]}